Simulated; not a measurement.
{"formula": "CoRh4Ir5", "space_group": "P4/mmm", "property": "orbital make-up of the electronic states", "method": {"name": "r²SCAN, with Löwdin's projections of the states", "program": "our DFT code", "known_error": "In our tests on 61 crystals, our DFT code and VASP agreed within 0.05 eV on a centre and 1 point on a share nine times in ten, but another choice of orbitals often changes a share by 10 to 60% of itself, and typically moves a centre by 0.1 eV, or by 0.3 for an early metal's d and 0.7 for a metal's p."}, "notes": ["Our DFT code projects the states on free atoms' orbitals, made orthogonal by Löwdin's method, and our own script averages over energy, so counts and shares are approximate.", "A shell's centre is the mean energy of the middle 80% of its filled states, over all its element's atoms, and its marks are the means around their 10% and 90% points. Its count includes its share of the bonds, so a formally empty shell has one too.", "Energies are from the Fermi level, and states are counted down to −12 eV. A shell may have gaps between its marks, so its centre is a mean and needn't be a level. Weight in a distant band can pull a mark far out, and the centre too.", "Densities of states are of both spins, and are converged to about 5%, except beside narrow peaks and in dips. Those at the Fermi level are averaged over about 0.1 eV, so beside a steep edge they take in its tail.", "The rest of the states lies in shells that aren't named, such as most elements' outer s, or in no orbital, as between the atoms. Most metals' empty p shells aren't projected on, so their neighbours' counts and shares take in part of that weight.", "These states are calculated without spin–orbit coupling, which would split Ir 5d.", "The remaining notes are on the crystal's structure and ground state.", "r²SCAN puts the magnetic metals Cr, Fe and Co too low in energy beside many of their compounds, so one that has been made can seem unstable, most of all where that element is among its competing phases.", "r²SCAN can give a metal moments that are too large, or that the real one lacks, and can choose the wrong order."], "structure": {"cell": {"a": 2.694, "c": 18.861}, "sites": [["Co", "1a", 0, 0, 0], ["Rh", "2g", 0, 0, 0.1953], ["Rh", "2g", 0, 0, 0.3983], ["Ir", "1d", 0.5, 0.5, 0.5], ["Ir", "2h", 0.5, 0.5, 0.0929], ["Ir", "2h", 0.5, 0.5, 0.2963]], "relaxed_in": "r²SCAN", "starting_structure": "a calculated one from the Alexandria database"}, "values": {"filled_shells": {"Co 3d": {"electrons_per_atom": 7.6, "centre_eV": -2.84, "lower_mark_eV": -5.3, "upper_mark_eV": -0.6}, "Rh 4d": {"electrons_per_atom": 8.1, "centre_eV": -3.41, "lower_mark_eV": -6.2, "upper_mark_eV": -0.9}, "Ir 5d": {"electrons_per_atom": 7.9, "centre_eV": -3.67, "lower_mark_eV": -6.3, "upper_mark_eV": -0.8}}, "states_at_the_fermi_level_per_eV_per_atom": 1.07, "mean_states_per_eV_per_atom_in_ranges_from_the_fermi_level": {"−1.5 to 0 eV": 1.1, "−0.3 to 0 eV": 1.03, "0 to 0.3 eV": 1.13, "0 to 1.5 eV": 1.08}, "shares_at_the_fermi_level_percent": {"Ir 5d": 47, "Rh 4d": 38, "Co 3d": 10, "the rest": 5}, "states_at_the_fermi_level_per_eV_per_atom_of_its_element": {"Co 3d": 1.09, "Rh 4d": 1.02, "Ir 5d": 1.01}}, "ground_state": {"method": "r²SCAN", "program": "our DFT code", "energy_above_hull_meV_per_atom": 30, "magnetic_order": "antiferromagnetic"}, "notes_on_the_results": {"notes": ["Within 1.5 eV of the Fermi level the density of states, per eV and atom and averaged over about 0.1 eV, is highest (1.42) at +0.55 eV. Within 1.5 eV of the Fermi level it is lowest (0.39) at the upper end of that range."]}, "run_times": {"this_property": ["Our DFT code, r²SCAN single point with density of states (20 atoms, 507 k-points, 1,728-point k-mesh for the density of states, spin-polarised): 2.0 min on 16 vCPUs (AMD EPYC)."]}}